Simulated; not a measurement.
{"material": "amorphous SiO₂/largely crystalline HfO₂ with an oxide layer of 75% Ga and 25% W", "family": "dipole layers between amorphous silica and largely crystalline hafnia", "design": {"dopant": "W", "codopant": "Ga", "share": 75}, "added_cations_1e14_per_cm2": {"Ga": 5.44, "W": 1.81}, "method": "Learned potentials made this structure. NEP89 quenched the two films, and PET-MAD relaxed them, and then, with every mass set to 25 u, melted the middle of the stack at 5000 K, held it at 3200 K for 4.5 ps, cooled it to 1400 K in 9 ps and then to 100 K, and relaxed it. r²SCAN at 500 eV (PAW, Γ point, dipole correction) then relaxed it for up to 12 steps, towards 0.12 eV/Å. Atoms tagged 0 stayed where the potentials put them, and those tagged 2 moved as one body. The undoped stacks' and crystalline oxides' values were calculated beforehand in the DFT code, with the same PAW files. A threshold shift is the vacuum step of a blank, which is the same stack with a layer of HfO₂, less this stack's.", "check_against_measurements": "This method missed its check: for six elements, differences between mean shifts were 0.32 V off, where 0.25 was allowed and predicting no change gives 0.44. That supports a large change's direction, and not its size. The other quantities are unchecked. No measured shift was compared for Ga. No measured shift was compared for W.", "limits": "There is no silicon channel, gate metal or fixed charge, and the layer was put at the interface by hand. The potentials have no explicit long-range electrostatics. PET-MAD's energies favour large dipoles more than r²SCAN's do, so it probably exaggerates differences between layers. The slab's free faces can set its gap. The melt's height is fixed by an assumed volume for each oxide, which the added thickness mostly repeats.", "note": "This is one small glass. Its step scatters from glass to glass by 0.6 to 1.2 V, depending on the layer, so only the mean of many is a prediction. A state's shares are as the DFT code divides it among the atoms, and another division would give other shares.", "zero_of_the_shifts": "The blank only adds HfO₂ to HfO₂, which should shift nothing, yet its vacuum step lies 0.26 ± 0.05 V from that of the stack with no layer, for an unknown cause. So the zero of these shifts is unsure by about that much, and those from the blank were mostly more negative than the measured ones.", "threshold_shift_of_all_cells_V": {"mean": 0.185, "standard_error": 0.071, "cells": 127, "mean_from_the_stack_with_no_layer": 0.453}, "r2SCAN": {"vacuum_step_hafnia_less_silica_eV": -1.721, "slab_gap_eV": 3.613, "highest_filled_state_shares": {"O": 0.93, "Si": 0.0, "Hf": 0.03, "W": 0.0, "Ga": 0.03}, "lowest_empty_state_shares": {"O": 0.43, "Si": 0.01, "Hf": 0.02, "W": 0.48, "Ga": 0.07}, "threshold_shift_V": -0.119, "largest_force_left_eV_per_angstrom": 0.067, "dopants": {"Ga": {"effective_coordination_number": 3.58, "oxygen_bond_angstrom": 1.828, "share_of_its_oxygens_on_Si": 0.5, "share_of_its_oxygens_on_Hf": 0.39}, "W": {"effective_coordination_number": 3.89, "oxygen_bond_angstrom": 1.773, "share_of_its_oxygens_on_Si": 0.25, "share_of_its_oxygens_on_Hf": 0.25}}, "Si_O_Si_bridges": 42, "oxygens_on_one_Si": 12, "O_O_bonds": 0}, "structure_from_the_learned_potentials": {"cell_angstrom": [10.5, 10.5, 29.0], "elements": "O Si O Si O O Si Si O Si O Si O O O O Si O O O O Si Si O O O Si O O O O O Si O O O O Si O O O O Si O O Si Si Si O O O Si O O Si O O O O O O Si Si O O O O O Si Si Si Si O Hf O O Hf O O O Hf Hf O O O Hf O Hf O Hf O O Hf O O O O Hf O O O O O Hf Hf O O Hf Hf O O Hf Hf O Hf O O Hf O O O O O O O O Hf O Hf O Hf O O O O O O Hf O O O Hf Hf Hf O W O Ga O Ga O O Ga O O O O Ga O O O Ga O W Ga O O", "tags": "00111000011111000101011110011001010101110110101111110011011000000000001111222222211212111121222212111111212122222222212111122221112212121111211111111111111111111111111", "positions_angstrom": [[10.264, 2.8, 5.344], [2.263, 7.018, 6.889], [5.197, 4.401, 12.12], [6.349, 9.328, 12.287], [4.715, 8.624, 9.837], [3.798, 2.827, 8.134], [10.419, 5.594, 7.384], [8.931, 3.667, 5.853], [3.517, 6.931, 5.886], [5.078, 7.258, 10.648], [4.342, 0.784, 9.92], [4.293, 2.406, 9.656], [7.75, 4.208, 11.257], [7.693, 9.1, 13.217], [2.628, 7.058, 8.469], [5.298, 7.05, 7.709], [6.586, 6.3, 8.302], [4.1, 1.986, 13.725], [7.691, 7.498, 8.367], [8.812, 6.544, 10.588], [1.378, 5.684, 6.705], [1.038, 4.565, 11.651], [2.379, 8.411, 15.78], [9.229, 2.223, 9.778], [0.515, 0.396, 10.719], [4.754, 1.205, 6.192], [3.985, 2.627, 6.529], [6.581, 10.043, 10.836], [0.757, 3.093, 11.016], [5.816, 10.239, 8.163], [1.142, 0.468, 5.974], [3.761, 8.223, 16.78], [9.658, 3.0, 8.414], [5.477, 10.339, 13.206], [2.437, 2.69, 5.981], [6.466, 2.162, 12.409], [10.167, 6.987, 8.161], [8.65, 5.441, 11.783], [5.819, 2.964, 9.943], [8.974, 7.433, 15.174], [7.506, 3.908, 5.067], [1.51, 8.36, 10.46], [5.385, 10.08, 9.702], [3.308, 9.922, 7.284], [10.109, 5.014, 12.291], [5.055, 7.336, 6.122], [0.555, 9.532, 9.846], [9.055, 7.474, 9.267], [6.056, 6.178, 9.871], [9.625, 1.619, 12.483], [9.535, 8.927, 9.769], [6.309, 3.477, 11.42], [1.452, 8.335, 6.38], [1.031, 9.946, 8.381], [2.256, 6.953, 10.061], [3.29, 2.941, 10.756], [5.306, 8.948, 5.899], [1.348, 5.681, 10.49], [5.779, 7.825, 12.026], [5.923, 6.235, 5.257], [10.247, 4.506, 8.566], [1.723, 9.815, 6.959], [6.281, 4.722, 5.828], [6.855, 5.044, 7.317], [4.933, 3.802, 5.9], [8.547, 2.899, 7.236], [9.44, 5.187, 6.163], [0.447, 2.175, 7.829], [0.943, 2.064, 6.26], [4.836, 10.209, 6.857], [5.667, 1.43, 13.6], [10.268, 1.828, 10.994], [2.294, 5.65, 18.268], [0.456, 9.538, 18.493], [0.612, 6.509, 23.87], [0.607, 8.951, 23.931], [9.362, 2.563, 23.509], [2.358, 6.558, 21.911], [4.108, 6.508, 23.868], [2.359, 1.311, 21.927], [2.358, 7.804, 23.5], [4.028, 4.252, 18.493], [0.614, 2.694, 19.949], [9.358, 9.283, 22.118], [4.115, 5.452, 20.222], [5.861, 2.563, 23.509], [4.279, 0.178, 20.175], [5.886, 1.67, 19.865], [7.922, 4.819, 16.318], [2.33, 6.777, 19.887], [5.856, 6.562, 21.91], [9.35, 0.314, 18.28], [0.611, 5.146, 22.393], [2.359, 4.029, 22.112], [7.61, 8.951, 23.933], [0.61, 3.708, 23.928], [7.587, 0.221, 20.25], [9.359, 7.807, 23.502], [9.306, 3.047, 18.207], [3.906, 8.024, 19.608], [7.511, 5.477, 20.151], [5.758, 5.757, 18.17], [4.052, 0.753, 16.532], [9.367, 6.887, 19.804], [4.109, 10.398, 22.409], [0.741, 7.999, 19.808], [9.362, 6.559, 21.914], [0.55, 4.193, 18.411], [7.61, 10.399, 22.412], [5.861, 4.034, 22.114], [7.611, 1.266, 23.886], [2.36, 2.561, 23.509], [0.609, 10.398, 22.41], [9.363, 4.029, 22.11], [7.613, 5.145, 22.391], [0.613, 1.264, 23.886], [4.107, 8.949, 23.93], [9.355, 1.657, 19.79], [4.111, 1.263, 23.885], [3.934, 5.094, 16.453], [4.184, 2.743, 19.978], [6.02, 4.384, 14.568], [2.419, 3.044, 18.272], [5.86, 9.287, 22.122], [7.613, 3.708, 23.924], [5.86, 1.315, 21.927], [5.859, 7.805, 23.5], [5.929, 8.408, 18.241], [7.665, 9.472, 18.574], [5.798, 3.085, 17.867], [4.109, 5.145, 22.393], [2.358, 9.284, 22.118], [1.2, 8.793, 16.818], [9.36, 1.31, 21.928], [0.544, 0.214, 20.285], [7.608, 6.511, 23.864], [7.587, 8.016, 20.097], [2.348, 1.597, 19.786], [0.61, 5.447, 20.274], [6.022, 0.476, 18.151], [4.109, 3.706, 23.925], [7.725, 4.307, 18.408], [4.248, 9.705, 18.299], [5.837, 6.979, 19.808], [0.777, 4.39, 16.455], [8.484, 9.056, 14.889], [3.611, 6.663, 10.911], [4.884, 6.702, 16.719], [7.932, 5.928, 13.187], [2.134, 5.43, 16.072], [2.337, 0.024, 18.481], [2.14, 4.456, 12.83], [5.655, 1.651, 16.644], [7.617, 9.584, 16.334], [6.434, 1.541, 15.028], [2.154, 6.957, 15.137], [6.185, 6.981, 15.444], [0.115, 1.116, 13.863], [1.495, 1.759, 14.683], [2.673, 9.561, 14.698], [7.544, 2.809, 19.914], [3.013, 0.833, 14.98], [9.909, 10.127, 14.682], [7.188, 5.57, 14.87], [3.632, 3.519, 12.451], [9.377, 5.54, 18.38], [9.277, 8.29, 18.29]]}, "structure_after_r2SCAN": {"cell_angstrom": [10.5, 10.5, 29.0], "elements": "O Si O Si O O Si Si O Si O Si O O O O Si O O O O Si Si O O O Si O O O O O Si O O O O Si O O O O Si O O Si Si Si O O O Si O O Si O O O O O O Si Si O O O O O Si Si Si Si O Hf O O Hf O O O Hf Hf O O O Hf O Hf O Hf O O Hf O O O O Hf O O O O O Hf Hf O O Hf Hf O O Hf Hf O Hf O O Hf O O O O O O O O Hf O Hf O Hf O O O O O O Hf O O O Hf Hf Hf O W O Ga O Ga O O Ga O O O O Ga O O O Ga O W Ga O O", "tags": "00111000011111000101011110011001010101110110101111110011011000000000001111222222211212111121222212111111212122222222212111122221112212121111211111111111111111111111111", "positions_angstrom": [[10.264, 2.8, 5.344], [2.263, 7.018, 6.889], [5.347, 4.573, 11.955], [6.359, 9.458, 12.233], [4.684, 8.691, 9.848], [3.798, 2.827, 8.134], [10.419, 5.594, 7.384], [8.931, 3.667, 5.853], [3.517, 6.931, 5.886], [5.081, 7.331, 10.655], [4.366, 0.873, 9.943], [4.331, 2.483, 9.626], [7.861, 4.268, 11.083], [7.772, 9.282, 13.05], [2.628, 7.058, 8.469], [5.298, 7.05, 7.709], [6.586, 6.3, 8.302], [4.155, 2.24, 13.504], [7.691, 7.498, 8.367], [8.892, 6.625, 10.549], [1.378, 5.684, 6.705], [1.074, 4.616, 11.639], [2.313, 8.919, 15.438], [9.261, 2.239, 9.785], [0.541, 0.424, 10.733], [4.754, 1.205, 6.192], [3.985, 2.627, 6.529], [6.592, 10.12, 10.772], [0.817, 3.105, 11.083], [5.816, 10.239, 8.163], [1.142, 0.468, 5.974], [3.736, 8.786, 16.365], [9.658, 3.0, 8.414], [5.528, 10.507, 13.159], [2.437, 2.69, 5.981], [6.513, 2.259, 12.187], [10.167, 6.987, 8.161], [8.718, 5.497, 11.678], [5.863, 3.068, 9.787], [8.912, 7.644, 15.076], [7.506, 3.908, 5.067], [1.494, 8.375, 10.462], [5.365, 10.141, 9.69], [3.308, 9.922, 7.284], [10.141, 5.062, 12.273], [5.055, 7.336, 6.122], [0.556, 9.564, 9.85], [9.068, 7.536, 9.225], [6.065, 6.25, 9.882], [9.585, 1.68, 12.448], [9.528, 8.994, 9.725], [6.398, 3.59, 11.236], [1.452, 8.335, 6.38], [1.031, 9.946, 8.381], [2.262, 6.984, 10.056], [3.361, 3.118, 10.701], [5.306, 8.948, 5.899], [1.372, 5.691, 10.448], [5.768, 7.95, 12.028], [5.923, 6.235, 5.257], [10.247, 4.506, 8.566], [1.723, 9.815, 6.959], [6.281, 4.722, 5.828], [6.855, 5.044, 7.317], [4.933, 3.802, 5.9], [8.547, 2.899, 7.236], [9.44, 5.187, 6.163], [0.447, 2.175, 7.829], [0.943, 2.064, 6.26], [4.836, 10.209, 6.857], [5.707, 1.624, 13.418], [10.296, 1.859, 10.995], [2.221, 6.256, 17.907], [0.392, 10.177, 18.122], [0.518, 7.222, 23.486], [0.513, 9.663, 23.547], [9.267, 3.276, 23.124], [2.264, 7.271, 21.527], [4.013, 7.22, 23.484], [2.265, 2.023, 21.543], [2.264, 8.517, 23.116], [3.908, 4.893, 18.129], [0.54, 3.368, 19.57], [9.264, 9.996, 21.734], [4.021, 6.13, 19.851], [5.766, 3.275, 23.125], [4.193, 0.858, 19.777], [5.798, 2.335, 19.49], [7.823, 5.204, 16.027], [2.233, 7.433, 19.494], [5.761, 7.275, 21.526], [9.275, 0.952, 17.891], [0.517, 5.858, 22.009], [2.264, 4.741, 21.728], [7.515, 9.664, 23.549], [0.515, 4.42, 23.544], [7.516, 0.894, 19.889], [9.264, 8.519, 23.117], [9.225, 3.681, 17.859], [3.784, 8.686, 19.225], [7.39, 6.15, 19.779], [5.608, 6.402, 17.775], [4.034, 1.303, 16.244], [9.29, 7.545, 19.415], [4.015, 11.11, 22.025], [0.651, 8.673, 19.459], [9.267, 7.271, 21.53], [0.463, 4.846, 18.026], [7.516, 11.111, 22.027], [5.766, 4.746, 21.73], [7.516, 1.978, 23.502], [2.265, 3.273, 23.125], [0.515, 11.11, 22.026], [9.268, 4.741, 21.726], [7.518, 5.858, 22.006], [0.518, 1.976, 23.502], [4.013, 9.662, 23.545], [9.283, 2.3, 19.407], [4.016, 1.976, 23.501], [3.803, 5.62, 16.043], [4.087, 3.418, 19.609], [5.808, 4.76, 14.422], [2.329, 3.658, 17.866], [5.766, 10.0, 21.738], [7.518, 4.42, 23.54], [5.765, 2.027, 21.543], [5.764, 8.518, 23.116], [5.836, 9.079, 17.941], [7.594, 10.104, 18.236], [5.71, 3.7, 17.536], [4.014, 5.857, 22.008], [2.264, 9.996, 21.734], [1.203, 9.243, 16.562], [9.266, 2.022, 21.544], [0.456, 0.89, 19.896], [7.513, 7.223, 23.48], [7.516, 8.663, 19.727], [2.261, 2.253, 19.39], [0.513, 6.124, 19.886], [5.998, 1.105, 17.813], [4.014, 4.419, 23.541], [7.638, 4.919, 18.101], [4.174, 10.338, 17.928], [5.732, 7.633, 19.422], [0.652, 4.987, 16.061], [8.508, 9.284, 14.736], [3.618, 6.717, 10.921], [4.742, 7.227, 16.277], [7.91, 6.06, 12.987], [2.038, 5.904, 15.532], [2.245, 0.671, 18.094], [2.213, 4.637, 12.8], [5.627, 2.251, 16.335], [7.514, 9.955, 16.02], [6.483, 1.936, 14.8], [2.104, 7.497, 14.718], [6.115, 7.42, 15.065], [0.115, 1.349, 13.847], [1.408, 2.221, 14.602], [2.515, 10.104, 14.37], [7.463, 3.463, 19.582], [2.967, 1.327, 14.738], [9.973, 10.318, 14.629], [7.041, 5.91, 14.609], [3.748, 3.801, 12.329], [9.272, 6.176, 18.007], [9.214, 8.931, 17.911]]}, "run_times": ["melt and quench of 2 cells with the learned potential PET-MAD, 64 runs (167 atoms): 2,090 to 6,713 s each on 4 vCPUs (AMD EPYC, Intel Xeon).", "r²SCAN relaxation, 127 runs (167 atoms): 114 to 1,337 s each on 16 vCPUs (AMD EPYC, Intel Xeon).", "HSE06 single point, 4 runs (167 atoms): 432 to 1,443 s each on 16 vCPUs (AMD EPYC, Intel Xeon)."]}